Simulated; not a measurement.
{"formula": "CaBiO3", "space_group": "P2_1/c", "property": "point defect", "of": {"defect": "O vacancy", "site": ["O", "4e", 0.1395, 0.1807, 0.4393]}, "method": {"name": "r²SCAN supercell at one k-point, searched from several starting structures in PBEsol, corrected for its size, and set against HSE06's band edges", "program": "VASP 6.6.1, with our DFT code for the band edges and the permittivity, and pydefect 0.10.1 for the correction", "known_error": "Seven anion vacancies' levels were 0.6 eV from measured ones on average; formation energies were 0.5 eV off for Schottky and Frenkel pairs, nearly all in halides, and a like calculation of neutral oxygen vacancies was 0.8 eV off."}, "notes": ["The band edges are HSE06's, by our DFT code, 1.6 eV apart. Aligned by the mean electrostatic potential, HSE06's valence-band top lies 0.39 eV below r²SCAN's, and its conduction-band bottom 0.18 eV above r²SCAN's, whose gap is 1.01 eV with the supercell's settings. These values leave out spin–orbit coupling, which narrows the ground state's gap by 0.10 eV. Unless it is said below, a deep level stays put while those edges move, so its depth changes by that edge's shift.", "The remaining notes are on the crystal's structure and ground state.", "With spin–orbit coupling a gap in r²SCAN is usually too narrow, so it needn't be nearer the real one than the gap without."], "caution": "Some of these results are doubtful; see the notes after them.", "structure": {"cell": {"a": 5.744, "b": 6.014, "c": 10.081, "beta": 124.41}, "sites": [["Ca", "4e", 0.228, 0.0566, 0.7445], ["Bi", "2a", 0, 0, 0], ["Bi", "2d", 0.5, 0, 0.5], ["O", "4e", 0.1395, 0.1807, 0.4393], ["O", "4e", 0.2458, 0.7087, 0.4213], ["O", "4e", 0.3971, 0.0692, 0.265]], "relaxed_in": "r²SCAN", "starting_structure": "a calculated one from the Open Quantum Materials Database"}, "values": {"stable_charges": null, "transition_levels": null, "formation_energy_with_fermi_level_at_valence_band_top_eV": null, "formation_energy_with_fermi_level_in_mid_gap_eV": null}, "ground_state": {"method": "r²SCAN", "program": "our DFT code", "energy_above_hull_meV_per_atom": 20, "magnetic_order": "none"}, "notes_on_the_results": {"notes": ["By its imaginary polar vibration the perfect crystal would distort at 0 K, and these numbers are for the undistorted form.", "Charges from +2 to −2 were calculated, in a supercell of 80 atoms whose images lie 11.5 Å apart. There, at one mean-value k-point, away from Γ, VASP relaxed 13 defect structures with PBEsol, and then, with r²SCAN, the best at each charge that the defect held. A relaxation stops, often at its first step in the second functional, once it is predicted to gain under 4 meV more in the first or 8 meV in the second, and that gain is counted. One that runs out of steps may have up to 50 meV left. The size correction (after Kumagai and Oba) uses a static permittivity taken as 26 to over 200 by axis. In our DFT code's perturbation theory with r²SCAN a polar vibration is imaginary, at 43i cm⁻¹, so the crystal has no static permittivity of its own, and that vibration is taken as real and very soft. Of three sites it is on the one that is lowest at a charge of 0, by 0.14 and 0.39 eV in PBEsol. Its other charges were started only there, and on another site its levels may differ. Of the six sites that O has, only three were calculated.", "The defect's levels aren't settled, since at a charge of −1 and −2 the whole cell rearranged. Started from the same rearrangement, the perfect supercell falls by 0.34 eV in PBEsol, so at the search's rough settings the crystal itself isn't stable.", "The study goes on without counting those runs of the defect, so none of the numbers below is settled. That leaves no calculated state at a charge of −1 and −2, though one there may be stable. It may lie far lower, so any formation energy below may be far too high, and any charge beyond those that were calculated is a guess. Started from the distortion around one of the defect's states, the perfect supercell falls by 0.19 eV in PBEsol, and each state's energy may hold a gain of that kind. As the Fermi level rises through the gap, the defect's charge goes from +2 to 0. (+2/0) isn't settled: at a charge of +1, its electron might trap itself in so polar a crystal, and no distortion that would trap it was calculated. Whatever that state's energy, the charges +2 and 0 cross 0.50 eV above the valence-band top and 1.08 eV below the conduction-band bottom. The charge of 0 may not be stable at all, since the state at a charge of +1 may lie lower.", "At a charge of 0, its 2 nearest Bi (at first 2.10 to 2.29 Å away) move about 0.1 Å inwards, and its nearest Ca (at first 2.35 Å away) moves about 0.25 Å outwards. At a charge of +2, its 2 nearest Bi (at first 2.10 to 2.29 Å away) move about 0.05 Å inwards, and its nearest Ca (at first 2.35 Å away) moves about 0.15 Å outwards.", "Formation energy, not settled: 0.79 eV with the Fermi level in mid-gap (−0.21 eV at the valence-band top and 0.79 eV at the conduction-band bottom), with a chemical potential, counted from the element at 0 K, of −0.32 eV for O, in equilibrium with solid Bi₄O₇ from the Materials Project, solid Ca₄Bi₂O₉ (structure by analogy) and solid CaBi₂O₄ from the Materials Project. By these energies the crystal can't form from O₂ at 1000 K and 1 bar (−1.10 eV for O), so, of the growths that its competing phases allow, the one that needs the least of that gas is taken, whether or not it is the best. Where the energy is below zero, the defect would form until it had moved the Fermi level. These energies put the crystal 19 meV per atom above its competing phases of other formulas, which is within the functional's error, so it is taken as level with them, which narrows the chemical potentials' range or fixes them.", "At a charge of −1 and −2 at least one starting structure didn't settle, or rearranged the whole cell, and is left out.", "These further numbers aren't settled. States at a charge of −1 and −2 aren't counted, since the whole cell rearranged. If they are counted, then by r²SCAN's own states, at +2, 0, −1 and −2, (0/−2) lies 0.79 eV above the valence-band top, and the uncounted state at a charge of −1 misses being stable by 0.20 eV. A rearranged cell's energy may include the 0.34 eV that the perfect supercell gains too. The formation energy in mid-gap is then 0.78 eV, under the conditions of growth that favour the defect most. With a calculated band mass of 0.6 free-electron masses, a hydrogen-like model would bind the electron at a charge of +1 by under 0.01 eV.", "The remaining notes are on the crystal's structure and ground state.", "The crystal's relaxation began in space group P2_1 with 20 atoms in the primitive cell, and ended within 0.03 Å of the higher symmetry of space group P2_1/c.", "The crystal lies 20 meV per atom above another structure of this formula, one from OQMD in space group R3.", "At its size, the gap in r²SCAN is typically 20 to 40% too narrow, by our tests, and can be under half the real one."]}, "run_times": {"this_property": ["Our DFT code, r²SCAN single point (20 atoms, 36 k-points): 17 s on 4 vCPUs (AMD EPYC).", "Our DFT code, r²SCAN single point (20 atoms, 140 k-points): 17 s on 16 vCPUs (AMD EPYC).", "Our DFT code, HSE06 single point with band energies (20 atoms, 60 k-points, bands at 6 k-points): 6.3 min on 16 vCPUs (AMD EPYC).", "Our DFT code, r²SCAN single point with band energies (20 atoms, 64 k-points, bands at 4 k-points): 22 s on 4 vCPUs (AMD EPYC).", "Our DFT code, r²SCAN DFPT Γ-point phonons, permittivity and Born charges with their ground state (20 atoms, 60 k-points, further k-points of its own for the field's response): 2.1 min on 16 vCPUs (AMD EPYC).", "pydefect, finite-size charge corrections, 13 runs: 2 to 4 s each on 4 vCPUs, summing to 34 s.", "Its runs, timed or not, include those on the perfect crystal, and any on an element, but not those behind its hull of competing phases."]}}